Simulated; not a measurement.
{"formula": "Ag2PSe3", "space_group": "P2_12_12_1", "property": "band gap", "method": {"name": "HSE06, without phonons or spin–orbit coupling, but for the values that name the coupling", "program": "dft", "known_error": "In our tests on 80 compounds of Cu or Ag, HSE06 missed the measured gap by 0.35 eV on average, and was usually too narrow."}, "structure": {"cell": {"a": 6.583, "b": 11.653, "c": 14.475}, "sites": [["Ag", "4a", 0.0325, 0.1966, 0.1094], ["Ag", "4a", 0.081, 0.3834, 0.6256], ["Ag", "4a", 0.0884, 0.6391, 0.6122], ["Ag", "4a", 0.2279, 0.2883, 0.3715], ["P", "4a", 0.07, 0.0049, 0.4558], ["P", "4a", 0.1112, 0.9707, 0.2991], ["Se", "4a", 0.0831, 0.6753, 0.0367], ["Se", "4a", 0.1103, 0.363, 0.9859], ["Se", "4a", 0.1288, 0.9868, 0.0187], ["Se", "4a", 0.1937, 0.4725, 0.2616], ["Se", "4a", 0.2051, 0.8831, 0.745], ["Se", "4a", 0.2364, 0.1962, 0.7867]], "relaxed_in": "r²SCAN", "starting_structure": "a measured one from the Crystallography Open Database"}, "values": {"band_gap_eV": 1.87, "gap_type": "direct", "valence_top_at": "Γ", "conduction_bottom_at": "Γ", "least_direct_gap_eV": 1.87, "band_gap_with_spin_orbit_eV": 1.86}, "ground_state": {"method": "r²SCAN", "program": "dft", "energy_above_hull_meV_per_atom": 0, "band_gap_eV": 1.35, "magnetic_order": "none"}, "notes_on_the_results": {"notes": ["The gap with spin–orbit coupling is HSE06's, less the 0.01 eV that the coupling takes from the gap in r²SCAN on this structure."]}, "run_times": {"this_property": ["HSE06 single point with band energies (48 atoms, 4 k-points, bands at 8 k-points): 1.9 min on 32 vCPUs (AMD EPYC).", "r²SCAN+SOC single point with band energies (48 atoms, 8 k-points, with a search for the band edges over many further k-points): 19 min on 16 vCPUs (AMD EPYC).", "Together these used 6.1 vCPU-hours.", "Of these, the runs added for a study of the band edges with spin–orbit coupling (methods run: r²SCAN+SOC) used 5.1 vCPU-hours.", "A calculation may also rest on runs that weren't added for it."]}}